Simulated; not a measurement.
{"material": "amorphous SiO₂/largely crystalline HfO₂ with an oxide layer of 75% Be and 25% Sr", "family": "dipole layers between amorphous silica and largely crystalline hafnia", "design": {"dopant": "Be", "codopant": "Sr", "share": 25}, "added_cations_1e14_per_cm2": {"Be": 5.44, "Sr": 1.81}, "method": "Learned potentials made this structure. NEP89 quenched the two films, and PET-MAD relaxed them, and then, with every mass set to 25 u, melted the middle of the stack at 5000 K, held it at 3200 K for 4.5 ps, cooled it to 1400 K in 9 ps and then to 100 K, and relaxed it. r²SCAN at 500 eV (PAW, Γ point, dipole correction) then relaxed it for up to 12 steps, towards 0.12 eV/Å. Atoms tagged 0 stayed where the potentials put them, and those tagged 2 moved as one body. The undoped stacks' and crystalline oxides' values were calculated beforehand in the DFT code, with the same PAW files. A threshold shift is the vacuum step of a blank, which is the same stack with a layer of HfO₂, less this stack's.", "check_against_measurements": "This method missed its check: for six elements, differences between mean shifts were 0.32 V off, where 0.25 was allowed and predicting no change gives 0.44. That supports a large change's direction, and not its size. The other quantities are unchecked. No measured shift was compared for Be. Measured with Sr alone, in other stacks: the most negative of five caps of unknown dose (Kirsch et al., Applied Physics Letters, 2008), whose shifts were 0.25 to 0.6 V in size (Sivasubramani et al., VLSI Symposium 2007).", "limits": "There is no silicon channel, gate metal or fixed charge, and the layer was put at the interface by hand. The potentials have no explicit long-range electrostatics. PET-MAD's energies favour large dipoles more than r²SCAN's do, so it probably exaggerates differences between layers. The slab's free faces can set its gap. The melt's height is fixed by an assumed volume for each oxide, which the added thickness mostly repeats.", "note": "This is one small glass. Its step scatters from glass to glass by 0.6 to 1.2 V, depending on the layer, so only the mean of many is a prediction. A state's shares are as the DFT code divides it among the atoms, and another division would give other shares.", "zero_of_the_shifts": "The blank only adds HfO₂ to HfO₂, which should shift nothing, yet its vacuum step lies 0.26 ± 0.05 V from that of the stack with no layer, for an unknown cause. So the zero of these shifts is unsure by about that much, and those from the blank were mostly more negative than the measured ones.", "threshold_shift_of_all_cells_V": {"mean": -0.321, "standard_error": 0.072, "cells": 128, "mean_from_the_stack_with_no_layer": -0.056}, "r2SCAN": {"vacuum_step_hafnia_less_silica_eV": -1.937, "slab_gap_eV": 3.874, "highest_filled_state_shares": {"O": 0.94, "Si": 0.0, "Hf": 0.03, "Be": 0.02, "Sr": 0.01}, "lowest_empty_state_shares": {"O": 0.42, "Si": 0.0, "Hf": 0.57, "Be": 0.0, "Sr": 0.0}, "threshold_shift_V": 0.277, "largest_force_left_eV_per_angstrom": 0.061, "dopants": {"Be": {"effective_coordination_number": 3.41, "oxygen_bond_angstrom": 1.607, "share_of_its_oxygens_on_Si": 0.52, "share_of_its_oxygens_on_Hf": 0.62}, "Sr": {"effective_coordination_number": 4.21, "oxygen_bond_angstrom": 2.546, "share_of_its_oxygens_on_Si": 0.64, "share_of_its_oxygens_on_Hf": 0.45}}, "Si_O_Si_bridges": 42, "oxygens_on_one_Si": 12, "O_O_bonds": 0}, "structure_from_the_learned_potentials": {"cell_angstrom": [10.5, 10.5, 28.0], "elements": "O O O O O O Si O O O O Si O Si O O O O O O Si Si O O O Si O O Si Si O O Si O O O Si Si O O O Si O Si O Si O O O O O Si Si Si O O Si Si O Si O Si O Si O O O Si O O O Si O Hf Hf O O Hf O Hf Hf O O Hf O O Hf O O O O O Hf Hf Hf O O O O O O Hf O Hf O O O Hf O Hf O Hf Hf Hf O O Hf O O O O O O Hf O O O O O O O O Hf O O O Hf Hf O O Hf Hf O O Be O O Be O O Sr Be O Be O Be Be O O Sr", "tags": "0111001010010010101010111001010000101100101101000110011100100100110111011222112211222222211111112221222212221112211111212111122211211221212221111111111111111111", "positions_angstrom": [[5.513, 0.102, 5.565], [8.173, 1.996, 11.831], [8.573, 7.468, 13.424], [9.981, 3.571, 16.28], [1.048, 9.253, 6.328], [4.401, 6.578, 8.453], [4.317, 3.384, 9.649], [0.268, 1.223, 5.524], [3.669, 2.293, 15.031], [9.171, 1.807, 7.51], [7.974, 6.078, 5.395], [5.043, 2.556, 15.892], [6.774, 4.021, 6.374], [9.333, 6.546, 8.137], [8.574, 9.784, 11.797], [2.059, 8.61, 8.642], [9.48, 0.761, 9.843], [5.366, 3.629, 8.455], [9.66, 6.621, 9.732], [2.837, 3.448, 9.015], [5.1, 7.645, 9.433], [8.251, 4.642, 6.174], [4.424, 4.594, 10.709], [8.17, 10.082, 14.28], [6.232, 1.747, 15.207], [6.03, 10.327, 8.579], [4.247, 4.987, 6.411], [6.79, 0.265, 10.013], [10.263, 1.562, 8.662], [2.441, 8.82, 10.176], [8.074, 7.434, 7.582], [4.642, 2.486, 6.156], [9.298, 1.867, 5.89], [9.106, 3.44, 5.452], [3.425, 1.15, 12.674], [2.879, 0.58, 6.064], [2.67, 1.345, 14.064], [0.466, 6.448, 10.715], [4.71, 0.629, 8.038], [7.489, 8.835, 5.469], [6.948, 4.407, 11.258], [4.408, 0.924, 6.448], [1.414, 7.773, 10.897], [2.973, 1.325, 11.138], [7.22, 0.104, 7.525], [5.709, 5.387, 11.338], [5.75, 8.758, 8.342], [9.016, 5.047, 7.563], [2.831, 7.26, 6.508], [1.804, 2.475, 11.122], [2.378, 10.384, 10.634], [1.318, 0.357, 6.444], [1.547, 7.996, 7.234], [1.513, 3.568, 9.929], [5.188, 5.741, 12.856], [1.313, 5.127, 10.301], [7.268, 7.373, 6.149], [4.265, 6.544, 6.831], [6.002, 6.777, 10.467], [5.257, 3.793, 6.843], [1.049, 0.831, 7.981], [9.413, 5.985, 13.392], [5.643, 7.14, 6.189], [7.098, 10.354, 5.913], [4.295, 1.916, 10.388], [3.998, 8.4, 10.367], [0.276, 7.023, 7.517], [8.202, 0.635, 10.887], [10.455, 6.141, 12.196], [0.201, 3.034, 9.18], [8.124, 0.929, 5.252], [9.009, 9.118, 13.243], [8.922, 10.038, 19.116], [0.333, 1.886, 22.318], [0.334, 7.141, 22.316], [5.586, 3.039, 22.739], [2.682, 4.821, 13.962], [1.821, 6.044, 15.398], [9.087, 8.291, 22.741], [9.084, 9.726, 21.212], [0.838, 3.486, 17.727], [9.26, 4.824, 19.126], [2.078, 8.289, 22.742], [7.333, 7.142, 22.321], [7.333, 0.637, 20.731], [3.833, 0.637, 20.729], [2.084, 4.475, 21.219], [5.584, 8.29, 22.748], [9.084, 5.848, 22.69], [3.362, 7.11, 14.171], [5.335, 4.086, 16.316], [5.79, 6.93, 18.429], [3.551, 8.873, 15.036], [2.173, 8.347, 17.675], [0.257, 0.203, 18.245], [8.108, 5.516, 16.596], [7.337, 3.363, 20.925], [3.834, 5.888, 20.734], [0.337, 5.88, 20.736], [2.297, 10.364, 14.582], [0.335, 3.354, 20.927], [3.833, 7.139, 22.32], [5.581, 0.599, 22.686], [2.082, 9.724, 21.211], [0.242, 8.537, 18.043], [0.333, 8.604, 20.918], [2.086, 5.846, 22.691], [5.585, 4.479, 21.215], [2.241, 4.463, 19.031], [3.728, 0.599, 18.512], [0.004, 9.369, 13.734], [5.583, 9.727, 21.217], [9.087, 4.477, 21.218], [6.934, 8.633, 18.228], [6.591, 8.407, 16.294], [9.744, 1.971, 18.416], [7.407, 5.404, 18.432], [5.469, 9.902, 19.102], [2.082, 3.036, 22.747], [7.166, 3.174, 18.147], [3.834, 3.362, 20.93], [0.42, 5.79, 17.206], [2.152, 7.066, 19.146], [3.748, 5.814, 18.636], [8.433, 7.289, 18.661], [9.082, 0.596, 22.685], [3.834, 8.61, 20.932], [0.333, 0.63, 20.733], [5.353, 4.507, 19.028], [7.257, 0.216, 17.306], [7.332, 5.889, 20.737], [2.135, 9.896, 19.075], [6.631, 10.252, 15.395], [9.084, 3.038, 22.744], [5.582, 5.848, 22.689], [5.113, 9.67, 14.278], [7.334, 1.893, 22.314], [10.376, 6.706, 18.87], [7.333, 8.611, 20.93], [2.082, 0.594, 22.683], [3.832, 1.889, 22.315], [7.877, 1.413, 18.743], [1.919, 1.702, 18.065], [2.098, 4.141, 16.238], [9.61, 5.104, 16.188], [4.797, 2.017, 17.488], [0.204, 0.082, 16.286], [7.906, 3.592, 12.057], [1.442, 2.366, 14.156], [3.664, 9.689, 16.977], [6.478, 6.156, 14.995], [0.727, 9.601, 15.115], [1.543, 8.222, 15.692], [3.747, 5.803, 13.413], [3.296, 6.731, 16.84], [5.648, 3.434, 17.893], [2.371, 3.53, 14.815], [10.295, 5.862, 14.779], [8.529, 4.616, 13.281], [9.597, 1.925, 14.556]]}, "structure_after_r2SCAN": {"cell_angstrom": [10.5, 10.5, 28.0], "elements": "O O O O O O Si O O O O Si O Si O O O O O O Si Si O O O Si O O Si Si O O Si O O O Si Si O O O Si O Si O Si O O O O O Si Si Si O O Si Si O Si O Si O Si O O O Si O O O Si O Hf Hf O O Hf O Hf Hf O O Hf O O Hf O O O O O Hf Hf Hf O O O O O O Hf O Hf O O O Hf O Hf O Hf Hf Hf O O Hf O O O O O O Hf O O O O O O O O Hf O O O Hf Hf O O Hf Hf O O Be O O Be O O Sr Be O Be O Be Be O O Sr", "tags": "0111001010010010101010111001010000101100101101000110011100100100110111011222112211222222211111112221222212221112211111212111122211211221212221111111111111111111", "positions_angstrom": [[5.513, 0.102, 5.565], [8.123, 1.964, 11.808], [8.386, 7.387, 13.308], [9.688, 3.479, 16.162], [1.048, 9.253, 6.328], [4.401, 6.578, 8.453], [4.311, 3.388, 9.644], [0.268, 1.223, 5.524], [3.408, 2.209, 15.013], [9.171, 1.807, 7.51], [7.974, 6.078, 5.395], [4.785, 2.47, 15.855], [6.774, 4.021, 6.374], [9.333, 6.546, 8.137], [8.479, 9.735, 11.713], [2.059, 8.61, 8.642], [9.468, 0.756, 9.835], [5.366, 3.629, 8.455], [9.651, 6.627, 9.734], [2.837, 3.448, 9.015], [5.09, 7.651, 9.432], [8.251, 4.642, 6.174], [4.335, 4.634, 10.663], [7.91, 9.961, 14.176], [5.977, 1.671, 15.16], [6.03, 10.327, 8.579], [4.247, 4.987, 6.411], [6.753, 0.283, 9.999], [10.263, 1.562, 8.662], [2.432, 8.822, 10.171], [8.074, 7.434, 7.582], [4.642, 2.486, 6.156], [9.298, 1.867, 5.89], [9.106, 3.44, 5.452], [3.323, 1.103, 12.67], [2.879, 0.58, 6.064], [2.458, 1.268, 13.998], [0.453, 6.454, 10.72], [4.71, 0.629, 8.038], [7.489, 8.835, 5.469], [6.819, 4.356, 11.225], [4.408, 0.924, 6.448], [1.413, 7.769, 10.903], [2.951, 1.324, 11.121], [7.22, 0.104, 7.525], [5.62, 5.386, 11.322], [5.75, 8.758, 8.342], [9.016, 5.047, 7.563], [2.831, 7.26, 6.508], [1.794, 2.482, 11.105], [2.357, 10.393, 10.594], [1.318, 0.357, 6.444], [1.547, 7.996, 7.234], [1.508, 3.575, 9.917], [5.042, 5.711, 12.827], [1.289, 5.126, 10.313], [7.268, 7.373, 6.149], [4.265, 6.544, 6.831], [5.975, 6.782, 10.486], [5.257, 3.793, 6.843], [1.049, 0.831, 7.981], [9.276, 5.938, 13.298], [5.643, 7.14, 6.189], [7.098, 10.354, 5.913], [4.292, 1.937, 10.42], [3.989, 8.41, 10.367], [0.276, 7.023, 7.517], [8.166, 0.62, 10.844], [10.411, 6.172, 12.199], [0.195, 3.034, 9.177], [8.124, 0.929, 5.252], [8.815, 9.038, 13.157], [8.588, 9.936, 19.04], [-0.016, 1.778, 22.239], [-0.016, 7.033, 22.237], [5.237, 2.931, 22.661], [2.521, 4.725, 13.911], [1.595, 5.946, 15.313], [8.738, 8.182, 22.662], [8.735, 9.618, 21.133], [0.512, 3.372, 17.623], [8.927, 4.725, 19.049], [1.729, 8.18, 22.663], [6.984, 7.034, 22.242], [6.984, 0.529, 20.653], [3.483, 0.528, 20.651], [1.734, 4.367, 21.14], [5.235, 8.182, 22.67], [8.735, 5.74, 22.611], [3.169, 7.021, 14.132], [5.057, 4.001, 16.295], [5.492, 6.823, 18.328], [3.305, 8.796, 14.984], [1.858, 8.244, 17.602], [-0.064, 0.092, 18.155], [7.841, 5.421, 16.515], [6.988, 3.255, 20.846], [3.484, 5.78, 20.655], [-0.013, 5.771, 20.658], [2.06, 10.29, 14.504], [-0.014, 3.246, 20.848], [3.484, 7.031, 22.242], [5.231, 0.491, 22.607], [1.733, 9.616, 21.132], [-0.076, 8.432, 17.95], [-0.016, 8.495, 20.839], [1.737, 5.738, 22.612], [5.236, 4.371, 21.136], [1.894, 4.343, 18.958], [3.405, 0.492, 18.44], [-0.209, 9.296, 13.676], [5.234, 9.619, 21.138], [8.738, 4.369, 21.14], [6.621, 8.533, 18.155], [6.29, 8.33, 16.208], [9.413, 1.859, 18.31], [7.091, 5.302, 18.332], [5.142, 9.791, 19.031], [1.732, 2.928, 22.669], [6.855, 3.08, 18.089], [3.485, 3.254, 20.851], [0.116, 5.668, 17.144], [1.823, 6.959, 19.072], [3.39, 5.669, 18.558], [8.117, 7.189, 18.576], [8.733, 0.488, 22.606], [3.485, 8.502, 20.853], [-0.016, 0.521, 20.654], [5.016, 4.395, 18.972], [6.938, 0.117, 17.234], [6.983, 5.781, 20.658], [1.806, 9.794, 18.998], [6.384, 10.173, 15.302], [8.735, 2.93, 22.666], [5.232, 5.74, 22.61], [4.842, 9.622, 14.222], [6.985, 1.785, 22.235], [10.057, 6.602, 18.784], [6.983, 8.502, 20.851], [1.733, 0.486, 22.604], [3.483, 1.781, 22.236], [7.55, 1.31, 18.666], [1.597, 1.593, 17.983], [1.813, 4.046, 16.162], [9.349, 5.029, 16.104], [4.507, 1.916, 17.44], [-0.061, -0.008, 16.199], [7.828, 3.553, 11.975], [1.23, 2.292, 14.046], [3.366, 9.586, 16.927], [6.241, 6.151, 14.943], [0.495, 9.519, 15.046], [1.289, 8.134, 15.61], [3.58, 5.725, 13.371], [2.991, 6.622, 16.791], [5.34, 3.339, 17.847], [2.149, 3.444, 14.748], [10.067, 5.807, 14.731], [8.476, 4.534, 13.135], [9.367, 1.864, 14.398]]}, "run_times": ["melt and quench of 2 cells with the learned potential PET-MAD, 64 runs (160 atoms): 2,404 to 5,234 s each on 4 vCPUs (AMD EPYC, Intel Xeon).", "r²SCAN relaxation, 128 runs (160 atoms): 104 to 851 s each on 16 vCPUs (AMD EPYC, Intel Xeon).", "HSE06 single point, 4 runs (160 atoms): 372 to 573 s each on 16 vCPUs (AMD EPYC, Intel Xeon)."]}